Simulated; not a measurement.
{"formula": "GdMnCl6", "space_group": "C2", "property": "relaxed structure and formation energy", "method": {"name": "r²SCAN+U+rVV10 (U = 1.7 eV on Mn)", "program": "dft", "known_error": "On oxides and halides with a U in our tests, it missed measured formation enthalpies by 0.03 eV per atom and volumes by 2% on average. Its competing phases and elements may have used any of our builds. Put on one zero, their energies agreed within 0.13 meV per atom in nine of ten, but about one magnetic run in fifty ended in another state."}, "notes": ["A learned potential took the relaxation's first steps, and DFT finished it. No distortion of lower symmetry was looked for, except any that an order of spins or orbitals brings, so the crystal may be unstable against one.", "The hull is built from a list of measured and predicted phases of these elements, in the same method. Most of those were relaxed by a learned potential and then loosely by DFT, which in a few left the potential's cell as it was.", "The energies of the metals with a U, and of O₂, F₂ and Cl₂, each have a shift that is fitted to measured formation enthalpies.", "A label such as Cl1 counts that element's sites, in the structure's order.", "Through its 6 Cl, Gd shares edges with 3 Mn. Through its 6 Cl, Mn shares edges with 3 Gd.", "The formation energy is relative to ferromagnetic hcp Gd, Mn's fitted energy and Cl₂'s fitted energy.", "Our list of phases has no other structure of this formula, so none was compared.", "In our tests on five chlorides and bromides, the gap in r²SCAN with a U was up to 1.5 eV too narrow.", "r²SCAN+U+rVV10 can choose the wrong magnetic order, or give one to a crystal that really has none."], "caution": "Some of these results are doubtful; see the notes after them.", "structure": {"cell": {"a": 6.359, "b": 11.506, "c": 6.085, "beta": 108.54}, "sites": [["Gd", "2a", 0, 0, 0], ["Mn", "2a", 0, 0.3228, 0], ["Cl", "4c", 0.2254, 0.3237, 0.773], ["Cl", "4c", 0.2299, 0.1702, 0.253], ["Cl", "4c", 0.2336, 0.4714, 0.2537]], "relaxed_in": "r²SCAN+U+rVV10 (U = 1.7 eV on Mn)", "before_relaxation": {"source": "a calculated one from the Open Quantum Materials Database", "space_group": "C2", "cell": {"a": 6.431, "b": 11.352, "c": 6.314, "beta": 108.94}, "sites": [["Gd", "2a", 0, 0, 0], ["Mn", "2a", 0, 0.3267, 0], ["Cl", "4c", 0.2174, 0.3275, 0.7767], ["Cl", "4c", 0.2265, 0.1728, 0.2436], ["Cl", "4c", 0.2358, 0.4738, 0.2439]]}}, "values": {"formation_energy_eV_per_atom": -1.87, "energy_above_hull_meV_per_atom": 59, "band_gap_eV": 0.41, "gap_is_direct": false, "least_direct_gap_eV": 0.58, "density_g_per_cm3": 3.34, "volume_Å3_per_atom": 26.39, "magnetic_order": "ferrimagnetic", "kind_of_order_is_decided_in_this_method": false, "net_moment_μB_per_formula_unit": 3.0, "dimensions_of_bonding": 2, "is_polar": true, "nearest_neighbours_Å": {"Mn–Cl": 2.29, "Gd–Cl": 2.63}, "neighbours": {"Gd": "6 Cl (2 at 2.63, 2 at 2.65 and 2 at 2.74 Å) [GdCl₆ octahedron, angles 77 to 96°]", "Mn": "6 Cl (2 at 2.29, 2 at 2.46 and 2 at 2.48 Å) [MnCl₆ octahedron]", "Cl1": "1 Mn at 2.29 Å and 1 Gd at 2.74 Å", "Cl2": "1 Mn at 2.48 Å and 1 Gd at 2.63 Å", "Cl3": "1 Mn at 2.46 Å and 1 Gd at 2.65 Å"}, "shortest_distances_of_other_pairs_Å": {"Gd–Mn": 3.71}, "lowest_mixture_of_other_formulas": [{"formula": "GdCl3", "space_group": "P6_3/m", "share_of_atoms": 0.5, "formation_energy_eV_per_atom": -2.606, "structure_is_from": "the Materials Project"}, {"formula": "MnCl3", "space_group": "P-1", "share_of_atoms": 0.5, "formation_energy_eV_per_atom": -1.253, "structure_is_by_analogy": true}], "energy_above_that_mixture_meV_per_atom": 59}, "notes_on_the_results": {"notes": ["The strongest bonds, judged by their lengths, form layers, and the shortest contact between those is Cl–Cl at 3.60 Å.", "The magnetic order is undecided, since the lowest states are too close to rank with confidence.", "The gap depends on the order: in r²SCAN+U+rVV10 and on the same k-points, another state, with opposed spins and no net moment, has a gap that is 0.12 eV wider.", "Occupations of the d shells' natural orbitals, out of 1 for each spin, with U = 1.7 eV on Mn: Mn, majority 1.00 × 3, 0.99, 0.61 and minority 0.24, 0.16, 0.06 × 2, 0.04.", "The electrons with a U may settle in several states, and this is the lowest that a search found in this cell.", "The band gap is indirect, from the zone-boundary point k = (0, 1, 0) to a point near k = (0.32, 0, −0.27). Both edges of the gap belong to the minority spin. The least direct gap within one spin lies at a point near k = (0.35, 0, −0.4). Here k is in the reciprocal axes of the conventional cell."]}, "run_times": {"relaxation_and_ground_state": ["The learned potential PET-OMat, first guess at the structure, which DFT may not use (8 atoms): 6 s on 4 vCPUs (AMD EPYC).", "r²SCAN+U+rVV10 single point, 7 runs (8 atoms, spin-polarised): from 9 s (3×3×3 k-mesh, light settings) to 28 s (36 k-points) on 4 vCPUs (Intel Xeon), summing to 1.9 min.", "r²SCAN+U+rVV10 single point, 11 runs (spin-polarised): from 6 s to 13 s (both of those: 16 atoms, 32 k-points, light settings) on 16 vCPUs, summing to 93 s.", "r²SCAN+U+rVV10 search for the lowest filling of the orbitals, 2 runs (8 atoms, 18 k-points, spin-polarised, light settings): 28 to 98 s each on 4 vCPUs (Intel Xeon).", "r²SCAN+U+rVV10 relaxation, 5 runs (spin-polarised): from 9 s (8 atoms, 96 k-points, 2 steps) to 39 s (8 atoms, 100 k-points, 9 steps) on 16 vCPUs, summing to 2.2 min.", "r²SCAN+U+rVV10 single point with band energies, 3 runs (8 atoms, 192 k-points, spin-polarised): from 16 s (bands at 30 k-points) to 27 s (bands at 212 k-points) on 16 vCPUs (Intel Xeon), summing to 64 s.", "Together these used 94 vCPU-minutes."]}}